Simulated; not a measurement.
{"formula": "Na6MgH8", "space_group": "Fm-3m", "property": "band gap", "method": {"name": "HSE06, without phonons or spin–orbit coupling, but for the values that name the coupling", "program": "dft", "known_error": "In our tests on crystals other than halides to which it gave 4 to 6 eV, HSE06 missed 14 measured band gaps by 0.4 eV on average, nearly always too narrow, and 28 edges of absorption by as much, either way."}, "structure": {"cell": {"a": 9.401}, "sites": [["Na", "24d", 0, 0.25, 0.25], ["Mg", "4a", 0, 0, 0], ["H", "8c", 0.25, 0.25, 0.25], ["H", "24e", 0.2136, 0, 0]], "relaxed_in": "r²SCAN", "starting_structure": "a calculated one, made by putting other elements into a structure from the Materials Project or the Crystallography Open Database and relaxing it with the learned potential PET-OMat"}, "values": {"band_gap_eV": 4.65, "gap_type": "indirect", "valence_top_at": "X", "conduction_bottom_at": "Γ", "least_direct_gap_eV": 4.84, "least_direct_gap_at": "Γ", "band_gap_with_spin_orbit_eV": 4.65}, "ground_state": {"method": "r²SCAN", "program": "dft", "energy_above_hull_meV_per_atom": 5, "band_gap_eV": 4.09, "magnetic_order": "none"}, "notes_on_the_results": {"notes": ["Spin–orbit coupling doesn't change the gap in r²SCAN on this structure, and so is taken not to change HSE06's."]}, "run_times": {"this_property": ["HSE06 single point with band energies (15 atoms, 3×3×3 k-mesh, bands at 3 k-points): 5 s on 16 vCPUs (AMD EPYC).", "r²SCAN+SOC single point with band energies (15 atoms, 4×4×4 k-mesh, with a search for the band edges over many further k-points): 3 s on 16 vCPUs (AMD EPYC).", "Together these used 2.1 vCPU-minutes.", "Of these, the runs added for a study of the band edges with spin–orbit coupling (methods run: r²SCAN+SOC) used 48 vCPU-seconds.", "A calculation may also rest on runs that weren't added for it."]}}